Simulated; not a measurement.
{"formula": "Mg4MnSe5", "space_group": "Cm", "property": "infrared spectrum", "method": {"name": "r²SCAN+rVV10, from the harmonic vibrations at Γ and the Born charges, with those charges from Berry phases, and with the electronic permittivity in HSE06", "program": "dft", "known_error": "In our tests of r²SCAN on 200 measured infrared and Raman lines of 41 crystals, half of the frequencies were within 1.6% and nine in ten within 7%, soft ones worst, but no intensity was compared with a measurement; none of those tests was on a magnet."}, "notes": ["By symmetry, the optical modes are 18A′ + 9A″, seen in both Raman and infrared spectra.", "Only a few kinds of bond are examined in naming a mode's motion, so it may also stretch others.", "The magnetic order has less symmetry than the atoms, and the modes are averaged over its domains, so any splitting that it causes is left out.", "The lines are at their harmonic, transverse frequencies. Stability away from Γ wasn't calculated. Intensities are areas, averaged over directions and for a mole of the formula as it's written. A relative one has the largest as 100. Brackets give the direction of the field that is absorbed. Only the main shares of the kinetic energy are given.", "The remaining notes are on the crystal's structure and ground state.", "Without a U, the gap in r²SCAN+rVV10 of a compound with moments on an open d shell can be several times too narrow.", "r²SCAN+rVV10 can choose the wrong magnetic order, or give one to a crystal that really has none."], "caution": "Some of these results are doubtful; see the notes after them.", "structure": {"cell": {"a": 13.866, "b": 4.176, "c": 10.239, "beta": 119.54}, "sites": [["Mg", "2a", 0, 0, 0], ["Mg", "2a", 0.2008, 0, 0.8012], ["Mg", "2a", 0.399, 0, 0.597], ["Mg", "2a", 0.598, 0, 0.3986], ["Mn", "2a", 0.7988, 0, 0.1988], ["Se", "2a", 0.2016, 0, 0.0529], ["Se", "2a", 0.4003, 0, 0.8486], ["Se", "2a", 0.6, 0, 0.6503], ["Se", "2a", 0.798, 0, 0.446], ["Se", "2a", 0.9969, 0, 0.2483]], "relaxed_in": "r²SCAN+rVV10", "starting_structure": "a guess, made by putting other elements into another crystal's structure, and relaxing or resizing it with learned potentials"}, "values": {"infrared_active_lines": 27, "strongest_line_cm-1": 277, "its_intensity_km_per_mol": 710, "total_intensity_km_per_mol": 2595, "highest_polar_longitudinal_frequency_cm-1": 341, "lines": [{"frequency_cm-1": 59, "symmetry": "A″ (∥ b)", "relative_intensity": 0, "raman_active": true, "kinetic_energy": "Se 60%, Mn 34%"}, {"frequency_cm-1": 66, "symmetry": "A″ (∥ b)", "relative_intensity": 0, "raman_active": true, "kinetic_energy": "Se 77%, Mg 23%"}, {"frequency_cm-1": 67, "symmetry": "A″ (∥ b)", "relative_intensity": 0, "raman_active": true, "kinetic_energy": "Se 76%, Mg 24%"}, {"frequency_cm-1": 67, "symmetry": "A″ (∥ b)", "relative_intensity": 0, "raman_active": true, "kinetic_energy": "Se 76%, Mg 24%"}, {"frequency_cm-1": 77, "symmetry": "A′ (⊥ b)", "relative_intensity": 0, "raman_active": true, "kinetic_energy": "Se 66%, Mn 21%"}, {"frequency_cm-1": 79, "symmetry": "A′ (⊥ b)", "relative_intensity": 0, "raman_active": true, "kinetic_energy": "Se 74%, Mg 21%"}, {"frequency_cm-1": 91, "symmetry": "A′ (⊥ b)", "relative_intensity": 0, "raman_active": true, "kinetic_energy": "Se 69%, Mn 16%"}, {"frequency_cm-1": 96, "symmetry": "A′ (⊥ b)", "relative_intensity": 0, "raman_active": true, "kinetic_energy": "Se 77%, Mg 23%"}, {"frequency_cm-1": 139, "symmetry": "A′ (⊥ b)", "relative_intensity": 0, "raman_active": true, "kinetic_energy": "Se 83%"}, {"frequency_cm-1": 142, "symmetry": "A′ (⊥ b)", "relative_intensity": 0, "raman_active": true, "kinetic_energy": "Se 88%"}, {"frequency_cm-1": 159, "symmetry": "A′ (⊥ b)", "relative_intensity": 0, "raman_active": true, "kinetic_energy": "Se 91%"}, {"frequency_cm-1": 161, "symmetry": "A′ (⊥ b)", "relative_intensity": 0, "raman_active": true, "kinetic_energy": "Se 96%"}, {"frequency_cm-1": 216, "symmetry": "A″ (∥ b)", "relative_intensity": 16, "raman_active": true, "kinetic_energy": "Mn 56%, Se 44%", "motion": "stretches Mn–Se"}, {"frequency_cm-1": 217, "symmetry": "A′ (⊥ b)", "relative_intensity": 15, "raman_active": true, "kinetic_energy": "Mn 59%, Se 41%", "motion": "stretches Mn–Se"}, {"frequency_cm-1": 220, "symmetry": "A′ (⊥ b)", "relative_intensity": 19, "raman_active": true, "kinetic_energy": "Mn 60%, Se 39%", "motion": "stretches Mn–Se"}, {"frequency_cm-1": 273, "symmetry": "A″ (∥ b)", "relative_intensity": 1, "raman_active": true, "kinetic_energy": "Mg 76%, Se 24%", "motion": "stretches Mg–Se"}, {"frequency_cm-1": 273, "symmetry": "A″ (∥ b)", "relative_intensity": 1, "raman_active": true, "kinetic_energy": "Mg 76%, Se 24%", "motion": "stretches Mg–Se"}, {"frequency_cm-1": 274, "symmetry": "A′ (⊥ b)", "relative_intensity": 4, "raman_active": true, "kinetic_energy": "Mg 76%, Se 24%", "motion": "stretches Mg–Se"}, {"frequency_cm-1": 274, "symmetry": "A″ (∥ b)", "relative_intensity": 2, "raman_active": true, "kinetic_energy": "Mg 76%, Se 24%", "motion": "stretches Mg–Se"}, {"frequency_cm-1": 276, "symmetry": "A′ (⊥ b)", "relative_intensity": 40, "raman_active": true, "kinetic_energy": "Mg 77%, Se 23%", "motion": "stretches Mg–Se"}, {"frequency_cm-1": 277, "symmetry": "A′ (⊥ b)", "relative_intensity": 60, "raman_active": true, "kinetic_energy": "Mg 78%, Se 22%", "motion": "stretches Mg–Se"}, {"frequency_cm-1": 277, "symmetry": "A″ (∥ b)", "relative_intensity": 100, "raman_active": true, "kinetic_energy": "Mg 76%, Se 24%", "motion": "stretches Mg–Se"}, {"frequency_cm-1": 279, "symmetry": "A′ (⊥ b)", "relative_intensity": 55, "raman_active": true, "kinetic_energy": "Mg 78%, Se 22%", "motion": "stretches Mg–Se"}, {"frequency_cm-1": 285, "symmetry": "A′ (⊥ b)", "relative_intensity": 41, "raman_active": true, "kinetic_energy": "Mg 86%", "motion": "stretches Mg–Se"}, {"frequency_cm-1": 295, "symmetry": "A′ (⊥ b)", "relative_intensity": 7, "raman_active": true, "kinetic_energy": "Mg 91%", "motion": "stretches Mg–Se"}, {"frequency_cm-1": 307, "symmetry": "A′ (⊥ b)", "relative_intensity": 3, "raman_active": true, "kinetic_energy": "Mg 90%", "motion": "stretches Mg–Se"}, {"frequency_cm-1": 318, "symmetry": "A′ (⊥ b)", "relative_intensity": 0, "raman_active": true, "kinetic_energy": "Mg 90%", "motion": "stretches Mg–Se"}]}, "ground_state": {"method": "r²SCAN+rVV10", "program": "dft", "energy_above_hull_meV_per_atom": 29, "magnetic_order": "antiferromagnetic"}, "notes_on_the_results": {"notes": ["Those differ slightly, which adds to the error of any difference between the runs, and can by itself fail a check.", "The field's k-mesh was a little too coarse. So HSE06's response is corrected by half of the change that PBEsol+U shows from that mesh to a converged one, since HSE06's electronic permittivity changed by about that share in our tests. Uncorrected, the mean electronic permittivity is 4.39. In our tests HSE06's electronic permittivity was 5% below the measured one in MnO, and 7 to 25% below PBEsol+U's in four oxides.", "The Born charges, as means over directions and each element's atoms, are 1.91 for Mg, 1.79 for Mn and −1.89 for Se."]}, "run_times": {"this_property": ["r²SCAN+rVV10 finite-difference Γ-point phonons with their ground state (20 atoms, 36 k-points, spin-polarised): 18 min on 16 vCPUs (Intel Xeon).", "r²SCAN+rVV10 single point with Berry-phase polarisation, 61 runs (20 atoms, 48 k-points, spin-polarised): 21 to 94 s each on 16 vCPUs, summing to 55 min.", "HSE06 single point (20 atoms, 12 k-points, spin-polarised): 93 s on 16 vCPUs (Intel Xeon).", "HSE06 DFPT permittivity and Born charges with their ground state (20 atoms, 12 k-points, spin-polarised): 55 min on 32 vCPUs (Intel Xeon).", "PBEsol+U single point (20 atoms, 24 k-points, spin-polarised): 41 s on 4 vCPUs (Intel Xeon).", "PBEsol+U single point (20 atoms, 80 k-points, spin-polarised): 44 s on 16 vCPUs (Intel Xeon).", "PBEsol+U single point with band energies, 2 runs (20 atoms, 80 k-points, spin-polarised): 50 s (bands at 15 k-points) and 1.8 min (bands at 106 k-points) on 16 vCPUs (Intel Xeon).", "PBEsol+U DFPT permittivity and Born charges with their ground state (20 atoms, 12 k-points, spin-polarised): 4.3 min on 16 vCPUs (Intel Xeon).", "PBEsol+U DFPT permittivity and Born charges with their ground state (20 atoms, 36 k-points, further k-points of its own for the field's response, spin-polarised): 3.5 min on 16 vCPUs (Intel Xeon).", "Together these used 52 vCPU-hours."]}}